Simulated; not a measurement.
{"formula": "YPt2ZnAl", "space_group": "I-4m2", "property": "orbital make-up of the electronic states", "method": {"name": "r²SCAN, with Löwdin's projections of the states", "program": "our DFT code", "known_error": "In our tests on 61 crystals, our DFT code and VASP agreed within 0.05 eV on a centre and 1 point on a share nine times in ten, but another choice of orbitals often changes a share by 10 to 60% of itself, and typically moves a centre by 0.1 eV, or by 0.3 for an early metal's d and 0.7 for a metal's p."}, "notes": ["Our DFT code projects the states on free atoms' orbitals, made orthogonal by Löwdin's method, and our own script averages over energy, so counts and shares are approximate.", "A shell's centre is the mean energy of the middle 80% of its filled states, over all its element's atoms, and its marks are the means around their 10% and 90% points. Its count includes its share of the bonds, so a formally empty shell has one too.", "In our tests against measurement (in arXiv:1505.05245 and arXiv:2007.11150), r²SCAN put the d states of Zn and Cd 1.6 to 3.2 eV too high.", "Energies are from the Fermi level, and states are counted down to −12 eV, or −17 for Y 4d, Zn 3d and Al 3p. A shell may have gaps between its marks, so its centre is a mean and needn't be a level. Weight in a distant band can pull a mark far out, and the centre too.", "Densities of states are of both spins, and are converged to about 5%, except beside narrow peaks and in dips. Those at the Fermi level are averaged over about 0.1 eV, so beside a steep edge they take in its tail.", "The rest of the states lies in shells that aren't named, such as most elements' outer s, or in no orbital, as between the atoms. Most metals' empty p shells aren't projected on, so their neighbours' counts and shares take in part of that weight.", "The d shell of Y is wide enough to take in part of the neighbours' states, so its weight in the filled states and at the Fermi level can be too high.", "These states are calculated without spin–orbit coupling, which would split Pt 5d."], "structure": {"cell": {"a": 3.899, "c": 11.983}, "sites": [["Y", "2a", 0, 0, 0], ["Pt", "4e", 0, 0, 0.3871], ["Zn", "2c", 0, 0.5, 0.25], ["Al", "2d", 0, 0.5, 0.75]], "relaxed_in": "r²SCAN", "starting_structure": "a calculated one from the Alexandria database"}, "values": {"filled_shells": {"Y 4d": {"electrons_per_atom": 1.9, "centre_eV": -3.01, "lower_mark_eV": -5.9, "upper_mark_eV": -0.3}, "Pt 5d": {"electrons_per_atom": 9.1, "centre_eV": -3.76, "lower_mark_eV": -5.3, "upper_mark_eV": -2.3}, "Zn 3d": {"electrons_per_atom": 10.0, "centre_eV": -7.52, "lower_mark_eV": -7.7, "upper_mark_eV": -6.6}, "Al 3p": {"electrons_per_atom": 2.4, "centre_eV": -3.98, "lower_mark_eV": -7.5, "upper_mark_eV": -0.6}}, "states_at_the_fermi_level_per_eV_per_atom": 0.43, "mean_states_per_eV_per_atom_in_ranges_from_the_fermi_level": {"−1.5 to 0 eV": 0.38, "−0.3 to 0 eV": 0.42, "0 to 0.3 eV": 0.46, "0 to 1.5 eV": 0.5}, "shares_at_the_fermi_level_percent": {"Y 4d": 30, "Al 3p": 19, "Pt 5d": 19, "the rest": 32}, "states_at_the_fermi_level_per_eV_per_atom_of_its_element": {"Y 4d": 0.64, "Pt 5d": 0.2, "Zn 3d": 0.011, "Al 3p": 0.42}}, "ground_state": {"method": "r²SCAN", "program": "our DFT code", "energy_above_hull_meV_per_atom": 39, "magnetic_order": "none"}, "notes_on_the_results": {"notes": ["Within 1.5 eV of the Fermi level the density of states, per eV and atom and averaged over about 0.1 eV, is highest (0.57) at +0.95 eV. Within 1.5 eV of the Fermi level it is lowest (0.33) at the lower end of that range."]}, "run_times": {"this_property": ["Our DFT code, r²SCAN single point with density of states (5 atoms, 10×10×10 k-mesh, 18×18×18 k-mesh for the density of states): 16 s on 16 vCPUs (AMD EPYC)."]}}